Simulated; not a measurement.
{"material": "amorphous SiO₂/largely crystalline HfO₂ with an oxide layer of 75% La and 25% Mg", "family": "dipole layers between amorphous silica and largely crystalline hafnia", "design": {"dopant": "La", "codopant": "Mg", "share": 25}, "added_cations_1e14_per_cm2": {"La": 5.44, "Mg": 1.81}, "method": "Learned potentials made this structure. NEP89 quenched the two films, and PET-MAD relaxed them, and then, with every mass set to 25 u, melted the middle of the stack at 5000 K, held it at 3200 K for 4.5 ps, cooled it to 1400 K in 9 ps and then to 100 K, and relaxed it. r²SCAN at 500 eV (PAW, Γ point, dipole correction) then relaxed it for up to 12 steps, towards 0.12 eV/Å. Atoms tagged 0 stayed where the potentials put them, and those tagged 2 moved as one body. The undoped stacks' and crystalline oxides' values were calculated beforehand in the DFT code, with the same PAW files. A threshold shift is the vacuum step of a blank, which is the same stack with a layer of HfO₂, less this stack's.", "check_against_measurements": "This method missed its check: for six elements, differences between mean shifts were 0.32 V off, where 0.25 was allowed and predicting no change gives 0.44. That supports a large change's direction, and not its size. The other quantities are unchecked.", "limits": "There is no silicon channel, gate metal or fixed charge, and the layer was put at the interface by hand. The potentials have no explicit long-range electrostatics. PET-MAD's energies favour large dipoles more than r²SCAN's do, so it probably exaggerates differences between layers. The slab's free faces can set its gap. The melt's height is fixed by an assumed volume for each oxide, which the added thickness mostly repeats.", "note": "This is one small glass. Its step scatters from glass to glass by 0.6 to 1.2 V, depending on the layer, so only the mean of many is a prediction. A state's shares are as the DFT code divides it among the atoms, and another division would give other shares.", "zero_of_the_shifts": "The blank only adds HfO₂ to HfO₂, which should shift nothing, yet its vacuum step lies 0.26 ± 0.05 V from that of the stack with no layer, for an unknown cause. So the zero of these shifts is unsure by about that much, and those from the blank were mostly more negative than the measured ones.", "threshold_shift_of_all_cells_V": {"mean": -0.544, "standard_error": 0.069, "cells": 126, "mean_from_the_stack_with_no_layer": -0.279}, "r2SCAN": {"vacuum_step_hafnia_less_silica_eV": -0.473, "slab_gap_eV": 4.129, "highest_filled_state_shares": {"O": 0.95, "Si": 0.0, "Hf": 0.05, "Mg": 0.0, "La": 0.0}, "lowest_empty_state_shares": {"O": 0.41, "Si": 0.0, "Hf": 0.54, "Mg": 0.0, "La": 0.04}, "threshold_shift_V": -0.477, "largest_force_left_eV_per_angstrom": 0.08, "dopants": {"La": {"effective_coordination_number": 5.11, "oxygen_bond_angstrom": 2.407, "share_of_its_oxygens_on_Si": 0.55, "share_of_its_oxygens_on_Hf": 0.59}, "Mg": {"effective_coordination_number": 4.88, "oxygen_bond_angstrom": 2.059, "share_of_its_oxygens_on_Si": 0.09, "share_of_its_oxygens_on_Hf": 0.91}}, "Si_O_Si_bridges": 41, "oxygens_on_one_Si": 14, "O_O_bonds": 0}, "structure_from_the_learned_potentials": {"cell_angstrom": [10.5, 10.5, 29.0], "elements": "O O O O Si O O Si O O O Si O O Si O O Si O O O O O O O O O O Si O Si O Si O O Si O Si O O O O Si O Si O O Si O O Si Si Si O O Si O O O O O Si Si O Si Si O Si Si Si O O O O O O O O O O Hf Hf Hf Hf Hf O Hf O O Hf Hf O O O O O O O O Hf O O O Hf Hf O Hf O O Hf Hf O Hf O O Hf O O O O O O Hf O O Hf Hf Hf O O Hf Hf Hf O Hf O O O O O O O O O O Mg O La Mg O La O La O O La O O La O O O La", "tags": "0100001010110000100011001011011001110111011010101010100011111110001101102121212122212111221212222211221212211112222121111221121121112222111112211111111111111111111", "positions_angstrom": [[1.927, 1.31, 7.586], [6.568, 9.754, 11.985], [3.949, 4.829, 5.815], [0.362, 1.265, 5.465], [1.901, 1.433, 5.953], [4.692, 8.739, 5.33], [6.508, 6.559, 12.202], [2.369, 4.428, 5.944], [0.578, 10.185, 18.348], [0.579, 6.617, 7.388], [9.742, 5.247, 14.068], [5.008, 6.149, 12.74], [9.398, 4.539, 7.166], [5.057, 4.369, 8.015], [8.849, 8.543, 6.01], [2.846, 0.21, 5.438], [0.617, 9.829, 11.958], [0.757, 1.27, 8.702], [10.086, 7.746, 5.289], [2.122, 8.178, 5.81], [8.342, 3.384, 12.87], [8.833, 5.722, 11.624], [7.41, 8.107, 5.377], [7.438, 3.297, 8.391], [5.052, 3.058, 10.126], [5.612, 6.641, 6.624], [4.599, 8.07, 9.62], [2.05, 8.066, 10.411], [5.364, 5.053, 6.584], [0.185, 3.917, 11.885], [3.974, 3.469, 11.283], [6.166, 9.104, 7.449], [8.04, 3.655, 6.914], [2.568, 4.036, 10.696], [0.279, 4.976, 9.505], [8.651, 8.457, 9.196], [9.86, 1.13, 7.898], [9.709, 9.478, 18.93], [3.877, 2.235, 12.298], [0.656, 2.405, 9.858], [2.357, 2.89, 5.391], [8.022, 9.876, 9.708], [7.448, 6.172, 10.927], [6.804, 4.389, 6.103], [0.974, 3.886, 10.48], [1.598, 4.3, 7.4], [3.672, 9.637, 11.664], [5.981, 8.136, 6.141], [4.746, 4.587, 12.242], [1.528, 5.65, 5.19], [6.594, 10.013, 13.604], [9.491, 1.085, 6.31], [6.097, 3.87, 9.17], [8.904, 10.156, 5.859], [3.611, 9.394, 7.636], [0.962, 7.053, 5.871], [5.108, 6.174, 14.347], [10.063, 8.312, 9.947], [7.688, 7.305, 9.815], [1.048, 10.405, 9.497], [6.708, 4.983, 10.152], [6.768, 0.08, 10.548], [3.591, 8.238, 10.922], [8.875, 8.168, 7.584], [4.966, 9.235, 8.528], [0.256, 5.11, 7.904], [3.905, 7.032, 11.982], [9.385, 4.586, 12.645], [3.306, 9.262, 6.037], [0.837, 9.14, 10.506], [5.504, 10.461, 9.502], [8.444, 2.309, 6.09], [2.562, 6.545, 23.748], [9.558, 5.353, 20.096], [2.558, 1.296, 23.751], [0.744, 1.669, 13.55], [6.06, 8.985, 23.807], [0.93, 2.313, 17.734], [4.307, 1.335, 21.797], [7.69, 4.728, 17.994], [9.561, 5.174, 22.277], [4.31, 2.589, 23.381], [0.811, 7.837, 23.378], [9.488, 3.516, 18.022], [7.809, 7.838, 23.378], [6.395, 2.974, 15.612], [0.846, 6.357, 19.35], [9.733, 2.506, 19.685], [7.809, 1.338, 21.796], [0.81, 2.587, 23.379], [0.934, 1.321, 19.581], [2.561, 8.986, 23.81], [4.463, 9.866, 18.103], [0.812, 4.059, 21.99], [0.806, 1.337, 21.795], [2.56, 3.737, 23.808], [9.559, 6.542, 23.749], [7.807, 6.588, 21.794], [0.221, 5.115, 17.765], [8.293, 0.939, 16.15], [6.058, 6.544, 23.748], [9.56, 3.733, 23.802], [1.951, 7.233, 17.958], [2.562, 10.424, 22.282], [0.444, 5.56, 15.664], [6.06, 1.296, 23.751], [6.06, 5.174, 22.278], [2.596, 0.219, 20.164], [7.749, 2.008, 17.967], [7.729, 6.115, 19.675], [4.385, 0.979, 19.504], [7.81, 9.311, 21.991], [6.06, 10.424, 22.281], [9.561, 8.982, 23.802], [6.061, 3.736, 23.805], [6.439, 9.216, 18.163], [4.308, 6.586, 21.792], [6.012, 7.648, 16.92], [7.236, 7.914, 19.382], [2.895, 2.643, 19.319], [4.314, 4.464, 17.695], [4.31, 4.059, 21.991], [4.31, 7.836, 23.378], [4.576, 1.824, 17.451], [5.954, 5.303, 20.142], [7.81, 2.589, 23.379], [4.418, 0.158, 16.152], [6.207, 3.259, 17.53], [4.31, 9.309, 21.992], [2.486, 5.288, 20.103], [2.767, 2.922, 17.139], [4.211, 4.292, 19.738], [9.562, 10.424, 22.279], [0.814, 9.31, 21.992], [2.56, 5.174, 22.278], [7.81, 4.06, 21.99], [6.197, 0.087, 19.948], [7.072, 8.68, 14.314], [5.568, 2.751, 19.564], [8.501, 9.803, 17.849], [6.47, 10.484, 16.48], [9.56, 1.292, 23.751], [0.809, 6.585, 21.794], [1.816, 4.009, 15.785], [9.367, 2.758, 16.134], [0.617, 1.939, 15.482], [9.651, 7.112, 16.085], [9.568, 1.204, 12.267], [7.899, 1.386, 19.867], [2.734, 1.382, 15.764], [6.196, 2.627, 13.311], [7.715, 0.722, 14.007], [7.491, 6.801, 15.273], [10.031, 0.186, 15.667], [1.762, 6.855, 15.187], [3.795, 6.901, 16.364], [9.492, 0.007, 20.172], [7.243, 1.505, 11.116], [2.653, 0.394, 13.161], [10.001, 7.925, 19.213], [3.229, 9.144, 15.667], [5.185, 0.257, 14.115], [0.842, 8.818, 16.313]]}, "structure_after_r2SCAN": {"cell_angstrom": [10.5, 10.5, 29.0], "elements": "O O O O Si O O Si O O O Si O O Si O O Si O O O O O O O O O O Si O Si O Si O O Si O Si O O O O Si O Si O O Si O O Si Si Si O O Si O O O O O Si Si O Si Si O Si Si Si O O O O O O O O O O Hf Hf Hf Hf Hf O Hf O O Hf Hf O O O O O O O O Hf O O O Hf Hf O Hf O O Hf Hf O Hf O O Hf O O O O O O Hf O O Hf Hf Hf O O Hf Hf Hf O Hf O O O O O O O O O O Mg O La Mg O La O La O O La O O La O O O La", "tags": "0100001010110000100011001011011001110111011010101010100011111110001101102121212122212111221212222211221212211112222121111221121121112222111112211111111111111111111", "positions_angstrom": [[1.927, 1.31, 7.586], [6.607, 9.596, 11.79], [3.949, 4.829, 5.815], [0.362, 1.265, 5.465], [1.901, 1.433, 5.953], [4.692, 8.739, 5.33], [6.507, 6.498, 12.152], [2.369, 4.428, 5.944], [0.567, 10.034, 17.976], [0.579, 6.617, 7.388], [9.581, 5.16, 13.958], [4.996, 6.057, 12.627], [9.398, 4.539, 7.166], [5.057, 4.369, 8.015], [8.849, 8.543, 6.01], [2.846, 0.21, 5.438], [0.686, 9.61, 11.95], [0.757, 1.27, 8.702], [10.086, 7.746, 5.289], [2.122, 8.178, 5.81], [8.46, 3.233, 12.57], [8.833, 5.665, 11.492], [7.41, 8.107, 5.377], [7.438, 3.297, 8.391], [5.096, 2.97, 10.068], [5.612, 6.641, 6.624], [4.657, 7.994, 9.536], [2.081, 7.986, 10.233], [5.364, 5.053, 6.584], [0.371, 4.089, 11.889], [3.969, 3.41, 11.168], [6.166, 9.104, 7.449], [8.04, 3.655, 6.914], [2.627, 4.018, 10.506], [0.279, 4.989, 9.491], [8.658, 8.44, 9.176], [9.86, 1.13, 7.898], [9.706, 9.315, 18.563], [3.838, 2.176, 12.161], [0.639, 2.427, 9.837], [2.357, 2.89, 5.391], [8.055, 9.89, 9.601], [7.44, 6.158, 10.864], [6.804, 4.389, 6.103], [1.019, 3.906, 10.44], [1.598, 4.3, 7.4], [3.697, 9.563, 11.477], [5.981, 8.136, 6.141], [4.749, 4.512, 12.118], [1.528, 5.65, 5.19], [6.601, 9.874, 13.402], [9.491, 1.085, 6.31], [6.096, 3.849, 9.144], [8.904, 10.156, 5.859], [3.611, 9.394, 7.636], [0.962, 7.053, 5.871], [5.083, 6.037, 14.224], [10.069, 8.266, 9.911], [7.663, 7.324, 9.788], [1.004, 10.42, 9.549], [6.658, 4.999, 10.094], [6.776, 0.021, 10.44], [3.607, 8.141, 10.801], [8.875, 8.168, 7.584], [4.966, 9.235, 8.528], [0.256, 5.11, 7.904], [3.896, 6.942, 11.866], [9.412, 4.518, 12.491], [3.306, 9.262, 6.037], [0.875, 9.046, 10.45], [5.482, 10.478, 9.448], [8.444, 2.309, 6.09], [2.548, 6.35, 23.368], [9.531, 5.155, 19.703], [2.544, 1.101, 23.37], [0.761, 1.66, 13.22], [6.046, 8.79, 23.426], [0.921, 2.193, 17.39], [4.293, 1.14, 21.416], [7.673, 4.634, 17.594], [9.547, 4.979, 21.896], [4.296, 2.394, 23.0], [0.797, 7.642, 22.998], [9.488, 3.401, 17.735], [7.795, 7.643, 22.998], [6.484, 2.696, 15.328], [0.836, 6.22, 19.011], [9.74, 2.327, 19.355], [7.795, 1.143, 21.415], [0.796, 2.392, 22.999], [0.948, 1.174, 19.21], [2.547, 8.791, 23.43], [4.449, 9.714, 17.758], [0.798, 3.864, 21.61], [0.792, 1.142, 21.414], [2.546, 3.542, 23.428], [9.545, 6.347, 23.368], [7.793, 6.392, 21.413], [0.242, 4.977, 17.442], [8.273, 0.858, 15.844], [6.044, 6.349, 23.368], [9.546, 3.538, 23.421], [1.915, 7.105, 17.62], [2.548, 10.229, 21.901], [0.463, 5.482, 15.402], [6.046, 1.1, 23.37], [6.046, 4.979, 21.897], [2.584, 0.039, 19.787], [7.752, 1.897, 17.673], [7.718, 5.988, 19.304], [4.368, 0.826, 19.156], [7.796, 9.116, 21.61], [6.046, 10.229, 21.9], [9.547, 8.787, 23.421], [6.047, 3.541, 23.425], [6.444, 9.096, 17.844], [4.294, 6.39, 21.411], [6.008, 7.505, 16.661], [7.274, 7.803, 19.053], [2.883, 2.483, 18.982], [4.312, 4.335, 17.344], [4.296, 3.864, 21.611], [4.296, 7.641, 22.998], [4.564, 1.699, 17.121], [5.954, 5.149, 19.757], [7.796, 2.394, 22.999], [4.423, 0.047, 15.851], [6.214, 3.128, 17.216], [4.296, 9.114, 21.611], [2.464, 5.118, 19.731], [2.758, 2.811, 16.794], [4.202, 4.153, 19.38], [9.548, 10.229, 21.898], [0.8, 9.115, 21.612], [2.546, 4.978, 21.898], [7.796, 3.865, 21.609], [6.188, -0.066, 19.593], [7.096, 8.563, 14.124], [5.552, 2.606, 19.215], [8.512, 9.668, 17.477], [6.467, 10.376, 16.188], [9.546, 1.097, 23.371], [0.795, 6.39, 21.414], [1.793, 3.888, 15.452], [9.353, 2.676, 15.843], [0.592, 1.915, 15.159], [9.686, 7.047, 15.845], [9.578, 0.981, 12.116], [7.923, 1.208, 19.514], [2.726, 1.276, 15.44], [6.251, 2.503, 13.018], [7.706, 0.594, 13.746], [7.532, 6.649, 15.068], [10.011, 0.139, 15.244], [1.762, 6.751, 14.842], [3.779, 6.839, 16.123], [9.471, -0.177, 19.808], [7.215, 1.437, 11.024], [2.657, 0.307, 12.987], [9.983, 7.769, 18.884], [3.195, 9.077, 15.309], [5.191, 0.125, 13.845], [0.813, 8.755, 15.9]]}, "run_times": ["melt and quench of 2 cells with the learned potential PET-MAD, 64 runs (163 atoms): 2,056 to 5,463 s each on 4 vCPUs (AMD EPYC, Intel Xeon).", "r²SCAN relaxation, 126 runs (163 atoms): 130 to 1,142 s each on 16 vCPUs (AMD EPYC, Intel Xeon).", "HSE06 single point, 4 runs (163 atoms): 418 to 1,018 s each on 16 vCPUs (AMD EPYC, Intel Xeon)."]}